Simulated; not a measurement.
{"formula": "LaRu4Sb12", "space_group": "Im-3", "property": "the elastic constants, and the bulk, shear and Young's moduli, in a hybrid", "method": {"name": "small strains in a hybrid, starting from the crystal as relaxed in HSEsol", "program": "dft", "run_in": "HSEsol", "as_run": ["The DFT code strained the relaxed crystal in HSEsol. Its stresses are corrected for a coarse k-mesh by runs of r²SCAN. r²SCAN has next to no gap there, so that correction is rough. In our tests of HSE06 on six metals, a third fewer k-points along each axis of the coarse mesh moved the bulk modulus by up to 1% and the shear modulus by up to 17%."], "by_quantity": ["elastic constant C₁₁, elastic constant C₁₂, elastic constant C₁₃, elastic constant C₃₃, elastic constant C₄₄, elastic constant C₆₆, isotropic Poisson's ratio, isotropic shear modulus, isotropic Young's modulus: HSEsol; perhaps far from converged in the k-mesh"], "in_general": "The crystal is strained slightly along each independent direction, in the hybrid that relaxed it and its own magnetic order. Each cell's atoms are relaxed on a coarse k-mesh, and r²SCAN's change of stress on a fine one corrects for that, except in a magnetic or correlated insulator, or where a strain nearly closes r²SCAN's gap. The moduli are Hill's means at 0 K. The DFT code relaxes the crystal and each strained cell's atoms, and gives the stresses. Our own scripts combine them and fit the constants.", "caveats": ["A hybrid's shear constants of a metal may be far from converged on this k-mesh, and any instability may be the mesh's. In one test in PBE0, C₁₁ − C₁₂ ran from −29 to +86 GPa over five meshes.", "Those differ slightly, which adds to the error of any difference between the runs, and can by itself fail a check."]}, "structure": {"cell": {"a": 9.202}, "sites": [["La", "2a", 0, 0, 0], ["Ru", "8c", 0.25, 0.25, 0.25], ["Sb", "24g", 0, 0.1583, 0.3417]], "relaxed_in": "HSEsol", "starting_structure": "a calculated one from the Materials Project"}, "values": {"bulk_modulus_in_GPa": 119, "shear_modulus_in_GPa": 61, "Young's_modulus_in_GPa": 157}, "notes_on_the_results": {"notes": ["The DFT code strained the relaxed crystal in HSEsol. Its stresses are corrected for a coarse k-mesh by runs of r²SCAN. r²SCAN has next to no gap there, so that correction is rough. In our tests of HSE06 on six metals, a third fewer k-points along each axis of the coarse mesh moved the bulk modulus by up to 1% and the shear modulus by up to 17%.", "Elastic constants in GPa (atoms relaxed under strains of about 2%): C₁₁ = 236, C₁₂ = 60.3, C₄₄ = 48.0.", "A polycrystal, by Hill's mean: bulk modulus 119 GPa, shear modulus 61.2 GPa, Young's modulus 157 GPa, Poisson's ratio 0.28.", "Held at HSEsol's lattice and not its own, and with its atoms relaxed, r²SCAN gives a bulk modulus of 128 GPa and a shear modulus of 60.8 GPa."]}, "run_times": {"this_calculation": ["r²SCAN relaxation in a fixed cell for the elastic constants, 3 runs (17 atoms, 8×8×8 k-mesh): from 33 s (3 steps) to 3.1 min (5 steps) on 16 vCPUs (AMD EPYC), summing to 6.6 min.", "HSEsol relaxation in a fixed cell for the elastic constants, 2 runs (17 atoms, 3×3×3 k-mesh, 3 steps): 6.7 to 7.9 min each on 16 vCPUs.", "r²SCAN single point for the elastic constants, 2 runs (17 atoms, 3×3×3 k-mesh): 11 to 12 s each on 4 vCPUs (Intel Xeon).", "r²SCAN single point for the elastic constants, 2 runs (17 atoms, 8×8×8 k-mesh): 34 to 46 s each on 16 vCPUs (AMD EPYC).", "Together these used 6.0 vCPU-hours."]}}